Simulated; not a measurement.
{"formula": "BaPr2CuO5", "space_group": "P4/mbm", "property": "refractive index and optical absorption", "method": {"name": "r²SCAN by independent particles, moved to HSE06's gap, without excitons, local fields, phonons or spin–orbit coupling", "program": "our DFT code", "known_error": "We have no test on magnets or with 4f electrons held in the core, and in our tests on 54 other crystals with direct gaps over 1.2 eV, it missed the refractive index measured below the gap by 3% on average."}, "notes": ["In a magnet one shift for all transitions is crude, and those within an ion's own shell, which colour many such crystals, are missing. The 4f electrons of Pr are held in the core, so every transition from or to them is missing, and the real crystal can absorb light below these onsets.", "The onsets share the error of HSE06's gap. In our tests on nine magnetic oxides of copper, HSE06's gap was always wider than the measured one, by 1.4 eV on average.", "The remaining notes are on the crystal's structure and ground state.", "Pr is calculated as trivalent, with its 4f electrons held in the core, so their moment and levels are left out. Its PAW file is pslibrary's, regenerated with an added f projector that was set by agreement with VASP.", "Pr's filled 4f level can really lie above the anions' bands, and narrow the gap greatly.", "r²SCAN can choose the wrong magnetic order, or give one to a crystal that really has none."], "caution": "The crystal's structure or ground state is in some doubt; see the notes after the results.", "structure": {"cell": {"a": 6.778, "c": 5.845}, "sites": [["Ba", "2a", 0, 0, 0], ["Pr", "4h", 0.1723, 0.6723, 0.5], ["Cu", "2d", 0, 0.5, 0], ["O", "2b", 0, 0, 0.5], ["O", "8k", 0.3616, 0.8616, 0.2396]], "relaxed_in": "r²SCAN", "starting_structure": "a calculated one from the Materials Project"}, "values": {"refractive_index_at_long_wavelengths": 2.09, "electronic_permittivity": 4.37, "refractive_index_at_589_nm": 2.15, "refractive_index_at_589_nm_by_polarisation": {"across c": 2.14, "along c": 2.17}, "birefringence_at_long_wavelengths": 0.015, "birefringence_at_589_nm": 0.028, "abbe_number": 27, "onset_of_direct_absorption_at_1_per_μm_eV": 3.88, "onset_above_band_gap_eV": 0.28, "onset_of_direct_absorption_at_10_per_μm_eV": 4.31, "direct_absorption_at_589_nm_per_μm": 0, "efficiency_of_an_ideal_solar_cell_0.5_μm_thick_by_direct_absorption_percent": 0.1}, "ground_state": {"method": "r²SCAN", "program": "our DFT code", "energy_above_hull_meV_per_atom": 0, "magnetic_order_without_4f_moments": "ferromagnetic", "kind_of_order_is_decided_in_this_method": false}, "notes_on_the_results": {"notes": ["Every transition is moved up by 1.34 eV, which makes the least direct gap 3.79 eV, as in HSE06. The band gap in HSE06 is 3.60 eV, and without a phonon or the flip of a spin nothing is absorbed between the two.", "The transition across r²SCAN's least direct gap, at Γ, is forbidden or nearly so: its Kane energy 2|p|²/m is under 0.01 eV. The first transition at that point whose mean Kane energy is 1 eV or more lies 1.88 eV higher.", "The polarisations' onsets lie close together: their spread, from where one reaches 1 per μm to where all do, is 0.04 eV.", "Up to 11 eV, the mean ε₂, smoothed, has peaks of 1.7 at 4.5 eV, 4.4 at 6.4 eV and 6.3 at 9.8 eV.", "The remaining notes are on the crystal's structure and ground state.", "The magnetic order is undecided, since the lowest states are too close to rank with confidence.", "The gap depends on the order: in r²SCAN and on the same k-points, another state, with opposed spins and no net moment, has a gap that is 0.11 eV wider.", "Without a U, the gap in r²SCAN of a compound with moments on an open d shell can be several times too narrow."]}, "run_times": {"this_property": ["Our DFT code, HSE06 single point with band energies (18 atoms, 36 k-points, bands at 6 k-points, spin-polarised): 5.2 min on 16 vCPUs (AMD EPYC).", "Our DFT code, r²SCAN single point with independent-particle optics, 2 runs (18 atoms, 144 k-points, spin-polarised): 89 s (1 k-point for the optics, 57 empty bands) and 19 min (87 empty bands) on 4 vCPUs (AMD EPYC).", "Together these used 2.8 vCPU-hours."]}}